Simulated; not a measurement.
{"formula": "Tl2TiO3", "space_group": "Pnma", "property": "surface energy and band edges", "of": {"face": "(0 0 1)", "termination": "Tl, with Tl at 0.95 Å, O at 1.51 Å and O at 2.60 Å beneath it as cut"}, "method": {"name": "r²SCAN on a slab", "program": "dft"}, "notes": ["The cut isn't flat, but goes round some atoms.", "The cut breaks 8.4 Tl–O (2.42 to 2.57 Å) bonds per nm², for the two new faces together.", "The slab is bare and stoichiometric. A learned potential (PET-OMat) chose its cut and starting positions, from which r²SCAN relaxed it.", "The values leave out spin–orbit coupling.", "The remaining notes are on the crystal's structure and ground state.", "The gap in r²SCAN is typically 20 to 30% too narrow, by our tests.", "With spin–orbit coupling a gap in r²SCAN is usually too narrow, so it needn't be nearer the real one than the gap without."], "caution": "Some of these results are doubtful; see the notes after them.", "structure": {"cell": {"a": 12.559, "b": 3.793, "c": 9.744}, "sites": [["Tl", "4c", 0.1019, 0.25, 0.1393], ["Tl", "4c", 0.1538, 0.25, 0.7628], ["Ti", "4c", 0.4037, 0.25, 0.9645], ["O", "4c", 0.0546, 0.25, 0.4617], ["O", "4c", 0.3036, 0.25, 0.0937], ["O", "4c", 0.3448, 0.25, 0.7938]], "relaxed_in": "r²SCAN", "starting_structure": "a calculated one from the Materials Project", "slab": {"atoms": 48, "thickness_A": 19.5, "surface_cell": {"a": 3.79, "b": 12.56, "gamma": 90.0}}}, "values": {"surface_energy_J_per_m2": null, "ionisation_energy_eV": null, "electron_affinity_eV": null}, "ground_state": {"method": "r²SCAN", "program": "dft", "energy_above_hull_meV_per_atom": 0, "magnetic_order": "none"}, "notes_on_the_results": {"notes": ["More than 3.5 Å below the face, neighbouring atoms move 0.5 Å against each other as the slab relaxes, so it may no longer be a piece of this crystal. So its figures are unreliable, and none is given as a value."], "on_the_method": {"known_error": "None applies, since it gives no value."}}, "run_times": {"this_property": ["The learned potential PET-OMat, first guess at the structure, which DFT may not use (24 atoms): 17 s on 4 vCPUs (Intel Xeon).", "The learned potential PET-OMat, screening and relaxations of candidate slabs, 4 runs: from 66 s (at most 128 atoms, 1 face) to 11 min (at most 128 atoms, 13 faces) on 16 vCPUs (AMD EPYC), summing to 22 min.", "r²SCAN relaxation in a fixed cell, 2 runs (48 atoms, 10 k-points, cell with vacuum): 4.7 min (12 steps) and 7.1 min (22 steps) on 4 vCPUs (Intel Xeon).", "r²SCAN relaxation in a fixed cell, 3 runs (10 k-points, cell with vacuum): from 21 s (24 atoms, 8 steps) to 1.7 min (48 atoms, 14 steps) on 16 vCPUs (Intel Xeon), summing to 3.3 min.", "r²SCAN single point, 8 runs: from 17 s (24 atoms, 36 k-points) to 88 s (48 atoms, 12 k-points, cell with vacuum) on 4 vCPUs, summing to 5.3 min.", "r²SCAN single point, 2 runs (cell with vacuum): 28 s (48 atoms, 18 k-points) and 85 s (72 atoms, 12 k-points) on 16 vCPUs (Intel Xeon).", "r²SCAN single point with band energies, 2 runs (bands at 21 k-points, cell with vacuum): 78 s (72 atoms, 12 k-points) and 78 s (48 atoms, 18 k-points) on 16 vCPUs (Intel Xeon).", "r²SCAN single point with band energies, 2 runs (24 atoms, 24 k-points, bands at 1 k-point): 23 to 27 s each on 4 vCPUs (Intel Xeon).", "HSE06 single point with band energies (24 atoms, 24 k-points, bands at 2 k-points): 40 s on 16 vCPUs (AMD EPYC).", "HSE06 single point, 2 runs (cell with vacuum): 82 s (24 atoms, 8 k-points) and 2.4 min (48 atoms, 4 k-points) on 16 vCPUs (Intel Xeon).", "Together these used 10 vCPU-hours.", "These runs were for 3 cuts of its faces together."]}}